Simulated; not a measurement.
{"formula": "CrSnTe4", "space_group": "Imma", "property": "Bader charges", "method": {"name": "r²SCAN+rVV10, with Bader's analysis of the density", "program": "our DFT code", "known_error": "In our tests on over 100 crystals, our DFT code's and VASP's mean charges of an element differed by 0.01 e in the median, and by about 0.3 e at most, in perchlorates, where our DFT code's match a calculation with all the electrons."}, "notes": ["Sites are numbered by element in the order of the structure's list, and are given only where an element's atoms differ by 0.05 e or more.", "A Bader charge is not an oxidation state: in a salt it's usually smaller, and in an alloy it also counts how the atoms share the space.", "Our own script averages the atoms' charges, and gives any maximum of the density on a bond between two like atoms of a non-metal or metalloid to those atoms.", "Electrons between the atoms, as in an electride, count as an atom's unless the density has a maximum there.", "The values leave out spin–orbit coupling.", "The remaining notes are on the crystal's structure and ground state.", "r²SCAN+rVV10 can give a metal moments that are too large, or that the real one lacks, and can choose the wrong order."], "caution": "The crystal's structure or ground state is in some doubt; see the notes after the results.", "structure": {"cell": {"a": 7.559, "b": 8.408, "c": 11.38}, "sites": [["Cr", "4c", 0.25, 0.25, 0.25], ["Sn", "4a", 0, 0, 0], ["Te", "8h", 0, 0.016, 0.2557], ["Te", "8i", 0.2249, 0.25, 0.4883]], "relaxed_in": "r²SCAN+rVV10", "starting_structure": "a calculated one from the Alexandria database"}, "values": {"mean_charges_e": {"Cr": 0.98, "Sn": 0.81, "Te": -0.45}, "charges_of_unlike_sites_e": {"Te1": -0.47, "Te2": -0.42}, "mean_basin_volumes_Å3": {"Cr": 12.0, "Sn": 21.1, "Te": 36.9}}, "ground_state": {"method": "r²SCAN+rVV10", "program": "our DFT code", "energy_above_hull_meV_per_atom": 46, "magnetic_order": "antiferromagnetic"}, "notes_on_the_results": {"notes": ["The remaining notes are on the crystal's structure and ground state.", "In its magnetic order, a distortion strains the crystal by up to 1.9%, which is averaged out in the structure that is given."]}, "run_times": {"this_property": ["Our DFT code, r²SCAN+rVV10 single point with Bader charges (24 atoms, 160 k-points, spin-polarised): 2.9 min on 16 vCPUs (Intel Xeon)."]}}